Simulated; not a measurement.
{"material": "amorphous B₅₃Mg₄₇ oxide", "nominal_atomic_percent": {"B": 23.4, "Mg": 20.75, "O": 55.85}, "how_its_cells_were_made": "The learned potential PET-MAD-S 1.6 cooled 6 melts of about 102 atoms (starting temperature 2800 to 3300 K) at 76 to 92 K/ps, with its pressure corrected to DFT's, to 45% of their starting temperature, and then to 300 K in a few ps. VASP, in r²SCAN+rVV10 without spin, then relaxed each glass's atoms and volume at 0 K. Springs kept the hot anions from pairing. So fast a quench leaves more disorder than a real glass has, and the composition may really crystallise or unmix.", "caution": "Some of these results are doubtful; see the notes after them.", "cell": "Number 3 of 6. One cell's values scatter about the glass's.", "atoms_in_the_cell": {"B": 24, "Mg": 21, "O": 57}, "structure": {"method": "A learned potential's quench, last relaxed in r²SCAN+rVV10 by our DFT code.", "cubic_cell_side_angstrom": 10.16, "positions_angstrom": {"B": [[0.62, 0.32, 1.73], [1.8, 4.41, 10.08], [4.8, 6.31, 1.61], [7.62, 8.88, 9.29], [2.07, 0.79, 5.6], [4.09, 6.16, 5.49], [3.57, 5.05, 3.25], [2.66, 7.77, 8.77], [7.98, 3.01, 8.06], [1.59, 2.0, 7.34], [5.62, 2.53, 8.61], [9.85, 4.27, 3.57], [1.93, 9.45, 3.49], [0.26, 6.36, 6.04], [7.32, 8.14, 3.41], [7.1, 10.03, 6.09], [4.81, 0.39, 2.39], [6.74, 5.63, 0.04], [5.72, 2.7, 3.31], [8.51, 0.09, 2.99], [8.43, 2.45, 2.42], [3.16, 0.16, 7.65], [6.74, 6.74, 5.3], [1.62, 2.52, 1.57]], "Mg": [[0.13, 1.65, 4.39], [4.36, 8.08, 3.86], [5.99, 3.94, 6.03], [0.15, 4.41, 7.87], [7.22, 5.25, 2.93], [2.32, 7.83, 1.63], [8.93, 8.12, 6.81], [9.08, 1.32, 9.85], [0.42, 8.49, 9.76], [10.05, 7.41, 3.18], [2.12, 3.88, 5.39], [3.43, 0.92, 10.01], [5.24, 8.22, 7.4], [4.16, 5.0, 8.29], [9.91, 5.58, 0.93], [4.69, 8.47, 10.08], [4.58, 1.05, 5.16], [4.27, 3.46, 1.08], [6.44, 1.15, 0.58], [7.69, 5.86, 8.01], [2.06, 7.9, 5.94]], "O": [[2.59, 8.44, 9.99], [5.5, 1.6, 2.42], [4.4, 7.58, 1.78], [0.68, 1.73, 2.25], [7.71, 10.03, 10.01], [7.38, 9.51, 3.19], [2.85, 1.89, 5.26], [6.34, 7.79, 4.36], [1.41, 0.11, 4.47], [2.91, 9.94, 6.34], [2.9, 4.01, 3.59], [8.66, 3.75, 2.85], [5.04, 2.22, 9.83], [6.97, 7.2, 6.58], [8.06, 2.14, 1.19], [1.49, 5.8, 5.9], [8.78, 8.33, 8.74], [5.01, 3.11, 7.59], [1.83, 9.76, 2.17], [1.63, 3.32, 7.32], [9.66, 9.74, 2.55], [4.37, 10.01, 3.54], [3.88, 5.31, 1.88], [0.0, 5.46, 3.07], [3.1, 4.27, 9.78], [4.09, 7.49, 5.85], [8.48, 1.44, 3.43], [8.1, 5.58, 10.16], [2.29, 8.16, 3.78], [5.77, 2.52, 4.65], [7.66, 4.01, 7.21], [2.86, 2.07, 1.32], [4.24, 5.09, 6.26], [1.62, 7.99, 7.92], [5.84, 10.05, 6.23], [3.85, 7.09, 8.56], [9.5, 6.03, 7.02], [10.16, 7.57, 5.34], [4.77, 10.08, 1.1], [6.39, 8.29, 9.07], [1.17, 3.71, 1.02], [2.41, 1.21, 8.22], [0.23, 3.55, 4.56], [6.8, 5.48, 4.88], [8.09, 7.19, 2.91], [9.25, 2.78, 8.51], [6.11, 6.02, 1.27], [0.5, 7.36, 1.27], [8.35, 9.89, 6.05], [5.98, 5.37, 9.12], [4.15, 9.82, 8.4], [4.06, 6.06, 4.07], [0.9, 5.22, 9.47], [5.86, 3.83, 2.61], [6.99, 2.16, 8.6], [0.42, 0.24, 0.35], [0.9, 1.22, 6.41]]}}, "density": {"method": "The volume that VASP's r²SCAN+rVV10 gave after the learned potential's quench.", "known_error": "It was 4% from the measured density (root mean square) in 45 oxide glasses and dense films.", "g_per_cm3": 2.66}, "thermal_conductivity": {"method": "Calculated by the harmonic theory of Allen and Feldman, in r²SCAN+rVV10 without spin, by our plane-wave PAW DFT code. That relaxed the cell's atoms again at its volume, to 0.003 eV/Å, and found its force constants by perturbation theory, at 500 eV and Γ. They were interpolated to 4×4×4 wavevectors, with the long-ranged forces of the Born charges. A mode's diffusivity sums its couplings to the others by the heat flux, and we gave that sum's delta function a Gaussian's standard deviation of 1.4 meV, which is four spacings of the lower half of the modes. The modes have Bose–Einstein statistics, and the structure is frozen at every temperature. Anharmonicity, the long free paths of sound waves, any electrons' heat and a film's interfaces are left out.", "known_error": "It usually reads low, and it failed its check on films. For about 55 bulk oxide glasses at room temperature, it gave a median 0.8 of the measured value, and 0.65 to 1.1 for eight in ten. About a quarter of those were measured as diffusivities, which we multiplied by our own heat capacities. For 19 oxide and nitride films the median was 0.8 too, but that range was 0.5 to 1.6, and it predicted the changes between one laboratory's films no better than assuming none. In–Zn and In–Ga–Zn oxides read 0.45 to 0.75, and no oxide of Hf or Zr could be checked. Other temperatures are nearly unchecked, and the cold values can be much lower still, as Si₃N₄'s was at 100 K.", "at_300_k_w_per_m_k": 0.965, "along_x_y_and_z_at_300_k_w_per_m_k": [0.905, 0.99, 1.0], "by_temperature_w_per_m_k": {"100 K": 0.493, "150 K": 0.695, "200 K": 0.824, "250 K": 0.907, "300 K": 0.965, "400 K": 1.04, "500 K": 1.09, "600 K": 1.12}}, "dielectric_response": {"method": "Perturbation theory in r²SCAN+rVV10 by our DFT code, on a shifted 2×2×2 mesh, with the ions' part from the harmonic modes at Γ. One soft mode can dominate that part in a cell.", "known_error": "These weren't themselves checked against measurements. In 356 oxide cells both constants were a median 2% above those of a method in VASP, whose static constant erred by about 25% against measured oxides. That one was 1.6 to 1.8 times too high for five of nine films with much La or Zr, and only 0.4 to 0.6 of the four highest measured constants, those of Nb₂O₅, SrTa₂O₆, LaLuO₃ and a bismuth borate.", "electronic_dielectric_constant": 2.6, "static_dielectric_constant": 7.05, "mean_born_charges_e": {"B": 2.09, "Mg": 2.07, "O": -1.64}}, "notes_on_the_results": {"caution": ["In this cell, as last relaxed in r²SCAN+rVV10 by our DFT code, boron has only two neighbours within 2 Å at 1 of 24 sites. The learned potential's fast quench often leaves such atoms, which a real glass needn't have. In r²SCAN+rVV10, cells with them typically have a harmonic mode at 1,800 to 2,100 cm⁻¹, which cells without them lack."]}, "run_times": ["r²SCAN+rVV10 relaxation, perturbation theory with a field and Allen–Feldman sums in our DFT code (102 atoms): 487 s on 16 vCPUs (AMD EPYC)."]}